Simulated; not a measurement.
{"formula": "Mg5Si2O8F2", "space_group": "P2_1/c", "property": "effective masses", "method": {"name": "r²SCAN without spin–orbit coupling or phonons, as the bare bands' conductivity masses, averaged over each edge's carriers at 300 K", "program": "The DFT code and BoltzTraP2 26.3.1", "known_error": "We have no test on bands as narrow as its holes', whose masses depend strongly on the functional, and whose real carriers often hop as small polarons, while in our tests the electrons' masses of 12 semiconductors were 8% off HSE06's."}, "notes": ["A carrier's mass is the harmonic mean over directions.", "The distance to the next band is the least at one k-point, among the states within 0.1 eV of the edge.", "The remaining notes are on the crystal's structure and ground state.", "The gap in r²SCAN is typically 20 to 30% too narrow, by our tests."], "values": {"electron_mass_mₑ": 0.45, "electron_masses_by_direction_mₑ": {"along b": 0.44, "at 22° from the normal to the bc plane": 0.44, "at 22° from c": 0.46}, "electron_density_of_states_mass_mₑ": 0.45, "effective_density_of_conduction_states_at_300_K_per_cm3": 7.5e+18, "conduction_bottom_at": "Γ", "distance_to_the_next_conduction_band_eV": 1.73, "hole_mass_mₑ": 4.5, "hole_masses_by_direction_mₑ": {"at 2° from c": 2.0, "along b": 9.9, "at 2° from the normal to the bc plane": 17}, "hole_density_of_states_mass_mₑ": 5.9, "effective_density_of_valence_states_at_300_K_per_cm3": 3.6e+20, "valence_top_at": "Γ", "distance_to_the_next_valence_band_eV": 0.13}, "structure": {"cell": {"a": 7.784, "b": 4.726, "c": 10.232, "beta": 109.22}, "sites": [["Mg", "2a", 0, 0, 0], ["Mg", "4e", 0.1983, 0.0077, 0.3282], ["Mg", "4e", 0.4202, 0.0077, 0.1128], ["Si", "4e", 0.2041, 0.5768, 0.1443], ["O", "4e", 0.026, 0.725, 0.1678], ["O", "4e", 0.2066, 0.2353, 0.1453], ["O", "4e", 0.2079, 0.7218, 0.9991], ["O", "4e", 0.3762, 0.731, 0.2604], ["F", "4e", 0.3944, 0.2235, 0.9399]], "relaxed_in": "r²SCAN", "starting_structure": "a measured one from the Crystallography Open Database"}, "ground_state": {"method": "r²SCAN", "program": "dft", "energy_above_hull_meV_per_atom": 0, "magnetic_order": "none"}, "run_times": {"this_property": ["r²SCAN single point with band energies, 6 runs (34 atoms, 32 k-points): from 11 s (bands at 46 k-points) to 42 s (bands at 320 k-points) on 16 vCPUs (AMD EPYC), summing to 2.3 min.", "BoltzTraP2, band interpolation and Boltzmann transport (34 atoms, 9 bands, 590 irreducible k-points): 19 s on 4 vCPUs (AMD EPYC).", "Together these used 39 vCPU-minutes."]}}